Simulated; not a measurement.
{"series": "Ions by the loss of Br from BHₙBr, in the gas", "what_changes": "the number of H ligands, n", "about": "These values are gathered from the members' own records, and the series may have further members that aren't given here. A pair of members is compared in the methods that have both. The methods disagree on it if two put it in opposite orders, each by more than any stated margin, and it's otherwise too close to tell if one is within that margin. Signs are counted likewise. A percentage is null where the mean size is within the margin. Agreement between methods doesn't show that they're right.", "quantities": [{"quantity": "the threshold at 0 K of dissociative attachment, with the electron on what is lost, in eV", "methods_and_checks": ["A threshold is the least energy that an electron has to bring for the parts at rest, with no barrier or resonance calculated, and a negative one means that the step gives out energy. Single points in PySCF, in a triple-zeta basis with diffuse functions (quadruple zeta for CCSD(T)), on ωB97X-D3(BJ) structures, with a shared spin–orbit shift and, unless the value is vertical, zero-point energy. A member may never have been made. Each ion has the lowest form that any start reached. Other isomers weren't searched for, and may lie lower. Thresholds of attachment aren't checked against measurements."], "members": [{"member": "e⁻ + BBr → B + Br⁻", "ωB97M-V": 1.14, "PBE0-D3(BJ)": 1.15, "r²SCAN-D4": 1.12, "B2GP-PLYP-D3(BJ)": 1.03, "CCSD(T)": 1.06}, {"member": "e⁻ + BHBr → BH + Br⁻", "ωB97M-V": 0.28, "PBE0-D3(BJ)": 0.74, "r²SCAN-D4": 0.89, "B2GP-PLYP-D3(BJ)": 0.48, "CCSD(T)": 0.23}, {"member": "e⁻ + BH2Br → BH2 + Br⁻", "ωB97M-V": 1.31, "PBE0-D3(BJ)": 1.28, "r²SCAN-D4": 1.17, "B2GP-PLYP-D3(BJ)": 1.23, "CCSD(T)": 1.26}], "agreement": {"margin": 0.05, "all methods": {"on_each_member's_sign": {"agree": 3, "disagree": 0}, "on_each_pair's_order": {"agree": 2, "disagree": 0, "too_close_to_tell": 1}}, "PBE0-D3(BJ) against ωB97M-V": {"on_each_member's_sign": {"agree": 3, "disagree": 0}, "on_each_pair's_order": {"agree": 3, "disagree": 0}, "mean_difference": 0.147, "mean_absolute_difference_as_percent_of_the_mean_size": 18.3, "mean_absolute_difference_in_changes_between_members_as_percent_of_their_mean_size": 47.6}, "r²SCAN-D4 against ωB97M-V": {"on_each_member's_sign": {"agree": 3, "disagree": 0}, "on_each_pair's_order": {"agree": 2, "disagree": 0, "too_close_to_tell": 1}, "mean_difference": 0.15, "mean_absolute_difference_as_percent_of_the_mean_size": 28.2, "mean_absolute_difference_in_changes_between_members_as_percent_of_their_mean_size": 72.8}, "B2GP-PLYP-D3(BJ) against ωB97M-V": {"on_each_member's_sign": {"agree": 3, "disagree": 0}, "on_each_pair's_order": {"agree": 3, "disagree": 0}, "mean_difference": 0.00333, "mean_absolute_difference_as_percent_of_the_mean_size": 14.3, "mean_absolute_difference_in_changes_between_members_as_percent_of_their_mean_size": 30.1}, "CCSD(T) against ωB97M-V": {"on_each_member's_sign": {"agree": 3, "disagree": 0}, "on_each_pair's_order": {"agree": 3, "disagree": 0}, "mean_difference": -0.06, "mean_absolute_difference_as_percent_of_the_mean_size": 6.6, "mean_absolute_difference_in_changes_between_members_as_percent_of_their_mean_size": 2.9}}}, {"quantity": "the threshold at 0 K of dissociative ionisation, in eV", "methods_and_checks": ["A threshold is the least energy that an electron has to bring for the parts at rest, with no barrier or resonance calculated, and a negative one means that the step gives out energy. Single points in PySCF, in a triple-zeta basis with diffuse functions (quadruple zeta for CCSD(T)), on ωB97X-D3(BJ) structures, with a shared spin–orbit shift and, unless the value is vertical, zero-point energy. A member may never have been made. Each ion has the lowest form that any start reached. Other isomers weren't searched for, and may lie lower. The check that follows covers only the members that are marked as within it. On 16 measured thresholds of dissociative ionisation (of halomethanes, three hydrides and three carbonyls), ωB97M-V is off by a mean of 0.25 eV (2.1%), which passes the limit of 3% that was set beforehand, as do its trends."], "members": [{"member": "e⁻ + BBr → B⁺ + Br + 2 e⁻", "ωB97M-V": 12.62, "PBE0-D3(BJ)": 13.05, "r²SCAN-D4": 13.2, "B2GP-PLYP-D3(BJ)": 12.73, "CCSD(T)": 12.55}, {"member": "e⁻ + BHBr → BH⁺ + Br + 2 e⁻", "ωB97M-V": 13.26, "PBE0-D3(BJ)": 13.53, "r²SCAN-D4": 13.57, "B2GP-PLYP-D3(BJ)": 13.23, "CCSD(T)": 13.27}, {"member": "e⁻ + BH2Br → BH2⁺ + Br + 2 e⁻", "ωB97M-V": 12.7, "PBE0-D3(BJ)": 12.97, "r²SCAN-D4": 13.04, "B2GP-PLYP-D3(BJ)": 12.67, "CCSD(T)": 12.73}], "agreement": {"margin": 0.05, "all methods": {"on_each_member's_sign": {"agree": 3, "disagree": 0}, "on_each_pair's_order": {"agree": 2, "disagree": 1}}, "PBE0-D3(BJ) against ωB97M-V": {"on_each_member's_sign": {"agree": 3, "disagree": 0}, "on_each_pair's_order": {"agree": 2, "disagree": 1}, "mean_difference": 0.323, "mean_absolute_difference_as_percent_of_the_mean_size": 2.5, "mean_absolute_difference_in_changes_between_members_as_percent_of_their_mean_size": 25.0}, "r²SCAN-D4 against ωB97M-V": {"on_each_member's_sign": {"agree": 3, "disagree": 0}, "on_each_pair's_order": {"agree": 2, "disagree": 1}, "mean_difference": 0.41, "mean_absolute_difference_as_percent_of_the_mean_size": 3.2, "mean_absolute_difference_in_changes_between_members_as_percent_of_their_mean_size": 42.2}, "B2GP-PLYP-D3(BJ) against ωB97M-V": {"on_each_member's_sign": {"agree": 3, "disagree": 0}, "on_each_pair's_order": {"agree": 2, "disagree": 1}, "mean_difference": 0.0167, "mean_absolute_difference_as_percent_of_the_mean_size": 0.4, "mean_absolute_difference_in_changes_between_members_as_percent_of_their_mean_size": 21.9}, "CCSD(T) against ωB97M-V": {"on_each_member's_sign": {"agree": 3, "disagree": 0}, "on_each_pair's_order": {"agree": 3, "disagree": 0}, "mean_difference": -0.01, "mean_absolute_difference_as_percent_of_the_mean_size": 0.3, "mean_absolute_difference_in_changes_between_members_as_percent_of_their_mean_size": 15.6}}}, {"quantity": "the threshold at 0 K of dissociative attachment, with the electron on what remains, in eV", "methods_and_checks": ["A threshold is the least energy that an electron has to bring for the parts at rest, with no barrier or resonance calculated, and a negative one means that the step gives out energy. Single points in PySCF, in a triple-zeta basis with diffuse functions (quadruple zeta for CCSD(T)), on ωB97X-D3(BJ) structures, with a shared spin–orbit shift and, unless the value is vertical, zero-point energy. A member may never have been made. Each ion has the lowest form that any start reached. Other isomers weren't searched for, and may lie lower. Thresholds of attachment aren't checked against measurements."], "members": [{"member": "e⁻ + BBr → B⁻ + Br", "ωB97M-V": 4.05, "PBE0-D3(BJ)": 3.95, "r²SCAN-D4": 3.87, "B2GP-PLYP-D3(BJ)": 4.04, "CCSD(T)": 4.07}, {"member": "e⁻ + BHBr → BH⁻ + Br", "ωB97M-V": 3.38, "PBE0-D3(BJ)": 3.62, "r²SCAN-D4": 3.69, "B2GP-PLYP-D3(BJ)": 3.56, "CCSD(T)": 3.39}, {"member": "e⁻ + BH2Br → BH2⁻ + Br", "note": "The singlet of BH2⁻ lies too close to its triplet to be sure of its spin.", "ωB97M-V": 4.27, "PBE0-D3(BJ)": 4.14, "r²SCAN-D4": 4.01, "B2GP-PLYP-D3(BJ)": 4.32, "CCSD(T)": 4.26}], "agreement": {"margin": 0.05, "all methods": {"on_each_member's_sign": {"agree": 3, "disagree": 0}, "on_each_pair's_order": {"agree": 3, "disagree": 0}}, "PBE0-D3(BJ) against ωB97M-V": {"on_each_member's_sign": {"agree": 3, "disagree": 0}, "on_each_pair's_order": {"agree": 3, "disagree": 0}, "mean_difference": 0.00333, "mean_absolute_difference_as_percent_of_the_mean_size": 4.0, "mean_absolute_difference_in_changes_between_members_as_percent_of_their_mean_size": 41.6}, "r²SCAN-D4 against ωB97M-V": {"on_each_member's_sign": {"agree": 3, "disagree": 0}, "on_each_pair's_order": {"agree": 3, "disagree": 0}, "mean_difference": -0.0433, "mean_absolute_difference_as_percent_of_the_mean_size": 6.4, "mean_absolute_difference_in_changes_between_members_as_percent_of_their_mean_size": 64.0}, "B2GP-PLYP-D3(BJ) against ωB97M-V": {"on_each_member's_sign": {"agree": 3, "disagree": 0}, "on_each_pair's_order": {"agree": 3, "disagree": 0}, "mean_difference": 0.0733, "mean_absolute_difference_as_percent_of_the_mean_size": 2.1, "mean_absolute_difference_in_changes_between_members_as_percent_of_their_mean_size": 21.3}, "CCSD(T) against ωB97M-V": {"on_each_member's_sign": {"agree": 3, "disagree": 0}, "on_each_pair's_order": {"agree": 3, "disagree": 0}, "mean_difference": 0.00667, "mean_absolute_difference_as_percent_of_the_mean_size": 0.3, "mean_absolute_difference_in_changes_between_members_as_percent_of_their_mean_size": 3.4}}}]}